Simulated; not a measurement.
{"formula": "La2ZnAl", "space_group": "Pmm2", "property": "Bader charges", "method": {"name": "r²SCAN, with Bader's analysis of the density", "program": "our DFT code", "known_error": "In our tests on over 100 crystals, our DFT code's and VASP's mean charges of an element differed by 0.01 e in the median, and by about 0.3 e at most, in perchlorates, where our DFT code's match a calculation with all the electrons."}, "notes": ["A Bader charge is not an oxidation state: in a salt it's usually smaller, and in an alloy it also counts how the atoms share the space.", "Our own script averages the atoms' charges, and gives any maximum of the density on a bond between two like atoms of a non-metal or metalloid to those atoms.", "Electrons between the atoms, as in an electride, count as an atom's unless the density has a maximum there."], "caution": "The crystal's structure or ground state is in some doubt; see the notes after the results.", "structure": {"cell": {"a": 3.815, "b": 5.008, "c": 5.471}, "sites": [["La", "1a", 0, 0, 0], ["La", "1b", 0, 0.5, 0.3863], ["Zn", "1c", 0.5, 0, 0.535], ["Al", "1d", 0.5, 0.5, 0.8613]], "relaxed_in": "r²SCAN", "starting_structure": "a calculated one from the Alexandria database"}, "values": {"mean_charges_e": {"La": 1.03, "Zn": -1.01, "Al": -1.05}, "mean_basin_volumes_Å3": {"La": 25.2, "Zn": 25.9, "Al": 28.2}}, "ground_state": {"method": "r²SCAN", "program": "our DFT code", "energy_above_hull_meV_per_atom": 37, "magnetic_order": "none"}, "notes_on_the_results": {"notes": ["The remaining notes are on the crystal's structure and ground state.", "The crystal's relaxation moved far from the starting structure."]}, "run_times": {"this_property": ["Our DFT code, r²SCAN single point with Bader charges (4 atoms, 1,944 k-points): 60 s on 4 vCPUs (Intel Xeon)."]}}